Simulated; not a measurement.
{"formula": "SbP5O14", "space_group": "Pnma", "property": "point defect", "of": {"defect": "S on O's site", "site": ["O", "8d", 0.0059, 0.6305, 0.156]}, "method": {"name": "HSE06 supercell at one k-point, with the atoms held where r²SCAN left them after a search in PBEsol, and corrected for its size", "program": "VASP 6.6.1, with our DFT code for the band gap and the permittivities, and pydefect 0.10.1 for the correction", "known_error": "This sort of defect wasn't checked systematically, but donors' levels deeper than 0.1 eV were 0.3 eV from measured ones on average, and anion vacancies' 0.5 eV; it binds localised holes less deeply than our study in r²SCAN, by up to 2 eV in the widest gaps."}, "notes": ["An electron that might trap itself beside it wasn't sought. Only the nearest neighbours are listed, so longer bonds may be left out.", "The remaining notes are on the crystal's structure and ground state.", "The gap in r²SCAN is typically 20 to 30% too narrow, by our tests.", "With spin–orbit coupling a gap in r²SCAN is usually too narrow, so it needn't be nearer the real one than the gap without."], "caution": "Some of these results are doubtful; see the notes after them.", "structure": {"cell": {"a": 8.739, "b": 12.884, "c": 9.117}, "sites": [["Sb", "4c", 0.0207, 0.25, 0.083], ["P", "4c", 0.435, 0.25, 0.0056], ["P", "8d", 0.0029, 0.582, 0.2999], ["P", "8d", 0.248, 0.5652, 0.7721], ["O", "4c", 0.2768, 0.25, 0.9492], ["O", "4c", 0.4707, 0.25, 0.165], ["O", "8d", 0.0059, 0.6305, 0.156], ["O", "8d", 0.0296, 0.1536, 0.5641], ["O", "8d", 0.1248, 0.5026, 0.6755], ["O", "8d", 0.1511, 0.1161, 0.1617], ["O", "8d", 0.1559, 0.526, 0.3491], ["O", "8d", 0.1737, 0.6259, 0.8893]], "relaxed_in": "r²SCAN", "starting_structure": "a guess, made by putting other elements into another crystal's structure, and relaxing or resizing it with learned potentials"}, "values": {"host_band_gap_eV": 6.32, "stable_charges": null, "transition_levels": [{"charges": "+2/+1", "above_valence_band_eV": 0.99, "below_conduction_band_eV": 5.33}, {"charges": "+1/0", "above_valence_band_eV": 1.04, "below_conduction_band_eV": 5.28}, {"charges": "0/-2", "above_valence_band_eV": null, "below_conduction_band_eV": null}]}, "ground_state": {"method": "r²SCAN", "program": "our DFT code", "energy_above_hull_meV_per_atom": 0, "magnetic_order": "none"}, "notes_on_the_results": {"notes": ["Charges from +2 to −2 were calculated, in a supercell of 80 atoms whose images lie 8.7 Å apart. There, at one mean-value k-point, away from Γ, VASP relaxed 19 defect structures with PBEsol, and then, with r²SCAN, the best at each charge that the defect held. A relaxation stops, often at its first step in the second functional, once it is predicted to gain under 4 meV more in the first or 8 meV in the second, and that gain is counted. One that runs out of steps may have up to 50 meV left. The size correction (after Kumagai and Oba) uses a static permittivity of 11 to 21 by axis. Of three sites it is on the one that is lowest at a charge of 0, by 0.57 and 0.62 eV in PBEsol. Its other charges were started only there, and on another site its levels may differ. Of the eight sites that O has, only three were calculated.", "VASP then ran HSE06 on five of the defect's structures and on the perfect cell, with the atoms held. Those are the states that were stable in r²SCAN or might become so, and the hybrid hasn't tested any other charge. The valence-band top is the perfect cell's highest level, moved by r²SCAN's step from its k-point to the true top, and the gap of 6.3 eV is HSE06's by our DFT code. These values leave out spin–orbit coupling, which narrows the ground state's gap by 0.14 eV.", "The study in r²SCAN has these doubts. At a charge of −2, but for the move of the conduction-band bottom to HSE06's, electrons are bound hardly more deeply than in the perfect crystal, if at all, and may lie on the host. So that charge isn't counted. By this method a hole also traps itself in the perfect crystal, by 1.21 eV, so no more than the rest of its depth binds it to the defect. Whether a charge more negative than 0 is stable isn't known, since that turns on an energy that this method can't give. The hybrid ran only on its structures, so a level beside a charge of −2 isn't settled here either.", "As the Fermi level rises through the gap, the defect's charge seems to go from +2 to +1, then 0, then −2. (+2/+1) lies 0.99 eV above the valence-band top and 5.33 eV below the conduction-band bottom. (+1/0) lies 1.04 eV above the valence-band top and 5.28 eV below the conduction-band bottom. (0/−2) isn't settled, and came out 4.26 eV above the valence-band top and 2.07 eV below the conduction-band bottom. It takes more than one electron at once (negative U), and there the charge −1 lies 1.07 eV higher.", "Counting from the valence-band top, the study from r²SCAN's energies, in the same gap, has (+2/+1) unsettled at 0.40 eV; (+1/0) at 1.85 eV; (0/−2) at 4.19 eV. That study's energy at a charge of +1 isn't plain r²SCAN's, whose self-interaction tends to spread a carrier. The trapped hole's energy is taken from its orbital, as calculated in the same structure without that carrier. Not all of that study's levels are settled.", "At a charge of 0, it has 1 P at 1.87 Å, where O had 1 P at 1.45 Å, and lies 0.5 Å off the site. At a charge of +1, with one unpaired electron and 78% of the atoms' spin on one S, it has 1 P at 1.97 Å, where O had 1 P at 1.45 Å, and lies 0.4 Å off the site. At a charge of −2, it has 1 P at 2.02 Å and 1 Sb at 2.71 Å, where O had 1 P at 1.45 Å and 1 Sb at 2.68 Å, and lies 1.8 Å off the site. At a charge of +2, it has 1 P at 2.04 Å and 1 Sb at 2.60 Å, where O had 1 P at 1.45 Å and 1 Sb at 2.68 Å, and lies 0.8 Å off the site.", "With self-interaction taken out, the study in r²SCAN traps a hole 1.85 eV from the valence-band top, at a charge of +1. Methods can differ by half an eV or more on such a carrier, even on one structure.", "The charge +1 is stable by only 0.03 eV, which is within this method's error, so it may not be stable at all. In the study in r²SCAN, the last hole at a charge of +2 is bound hardly more deeply, if at all, than one that traps itself in the perfect crystal, which gains 1.21 eV with its self-interaction avoided. So it may belong or pass to the host, and that charge may not be stable. HSE06 often makes so wide a gap too narrow, by a few tenths of an eV or, in the widest, by over 2 eV, so levels may lie further from one edge or both than is given, and one just inside the true gap may be missed.", "The remaining notes are on the crystal's structure and ground state.", "The ground state's band edges weren't searched for again with spin–orbit coupling, so its gap with that may be too wide."]}, "run_times": {"this_property": ["Our DFT code, r²SCAN single point (80 atoms, 12 k-points): 10 s on 16 vCPUs (AMD EPYC).", "Our DFT code, HSE06 single point with band energies (80 atoms, 4 k-points, bands at 2 k-points): 5.6 min on 32 vCPUs (Intel Xeon).", "Our DFT code, r²SCAN single point with band energies (80 atoms, 24 k-points, bands at 4 k-points): 55 s on 16 vCPUs (Intel Xeon).", "Our DFT code, r²SCAN DFPT Γ-point phonons, permittivity and Born charges with their ground state (80 atoms, 12 k-points, further k-points of its own for the field's response): 4.3 min on 16 vCPUs (AMD EPYC).", "pydefect, finite-size charge corrections, 29 runs: 2 to 8 s each on 4 vCPUs (AMD EPYC), summing to 98 s.", "Its runs, timed or not, include those on the perfect crystal, and the semilocal search for the defect's structures."]}}